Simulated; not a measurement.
{"material": "amorphous Al₀.₇Si₀.₃N₁.₁ on GaN", "family": "amorphous insulators on GaN and silicon carbide", "design": {"channel": "GaN", "host": "Al", "guest": "Si", "share": 0.3, "nitrogen": 1}, "what": "one cell of amorphous Al₀.₇Si₀.₃N₁.₁", "formula": "Al49N77Si21", "method": "Quenched from the melt with the learned potential PET-MAD, which also gave the vibrations, and relaxed with its cell in r²SCAN (our DFT code). The gap with vibrations is from one snapshot, so its difference from the gap at rest is noisy. A gap is at Γ. It passes over one filled level for every 20 anions, and up to as many empty ones that are spread over fewer than ten atoms. Our DFT code is version 0.2.0, and VASP is version 6.6.1, in our patched build r10. PET-MAD gives forces in two ways, as the gradient of its energy and by a quicker direct prediction, which needn't agree with it. This cell was quenched with the gradient, and the glasses in the method's own check against measurements with the direct forces. The optical permittivity is from r²SCAN in VASP.", "check_against_measurements": {"summary": "Barriers for holes were compared with 18 photoemission values from three groups, mostly of simple oxides on GaN. A change of insulator within one group's values was 0.63 eV off, against 1.03 eV for predicting no change, but among the metal oxides alone it was hardly better than predicting no change. Barriers for electrons failed the same check (1.6 eV off, no better than no change), and oxynitrides, the interface's own dipole and the other properties are unchecked.", "properties": {"barrier for holes": {"bar": "missed, with an error in a change of 0.63 eV, where 0.5 was allowed and predicting no change gives 1.03", "least_change_taken_as_resolved": "0.65 eV"}}, "failed": {"barrier for electrons": "an error in a change of 1.63 eV, against a bar of 0.50 and 1.60 for predicting no change"}}, "known_limit": "Against 12 measured cases on GaN and SiC, ten of this method's conduction edges were within about 0.8 eV, as often high as low. MgO's was about 3 eV too low, and that of an oxide of Al and Ti 1.5 eV too high. So a change in the barrier for electrons between insulators was no better than predicting none.", "caveats": ["By our own rule, a cell is partly crystallised if its cations' strongest Bragg peak is over half a perfect crystal's. Glassy ones have 0.15 to 0.4 of it, and some lie between.", "The hybrid's gaps of these glasses can miss those of real films by about 2 eV either way. Silica's is 9.9 eV against a measured 8.9 (Afanas'ev and Stesmans, 2000), and MgO's barriers on GaN are 2.3 eV for holes and 0.1 for electrons, against a measured 1.2 and 2.8 (Supardan and colleagues, 2019)."], "quench_ps": 13.8, "partly_crystallised": false, "density_g_cm3": 3.008, "optical_permittivity_zz": 4.174, "gap_ev": {"r2scan": 3.094, "hse06": 3.886, "dielectric_dependent_pbe0": 4.537, "dielectric_dependent_pbe0_with_vibrations": 4.25}, "cations": {"Al": {"anions_around": 4.082, "median_bond_angstrom": 1.912}, "Si": {"anions_around": 4.0, "median_bond_angstrom": 1.739}}, "largest_force_left_ev_angstrom": 0.039, "structure_from_learned_potential": {"lattice_angstrom": [[11.83, 0.0, 0.0], [0.0, 11.83, 0.0], [0.0, 0.0, 11.83]], "sites_fractional": [["Si", 0.8582, 0.613, 0.6539], ["Al", 0.4626, 0.4651, 0.5474], ["N", 0.3325, 0.7324, 0.7745], ["N", 0.2571, 0.1497, 0.0178], ["N", 0.4595, 0.5925, 0.656], ["N", 0.8843, 0.9412, 0.1423], ["N", 0.506, 0.978, 0.8333], ["N", 0.3446, 0.1192, 0.7763], ["N", 0.9669, 0.9704, 0.5405], ["Al", 0.9527, 0.1191, 0.9962], ["Al", 0.3145, 0.2199, 0.8912], ["Al", 0.8121, 0.5672, 0.2482], ["N", 0.714, 0.9453, 0.7484], ["Al", 0.4601, 0.3987, 0.8106], ["Al", 0.0372, 0.9727, 0.8562], ["Al", 0.7108, 0.434, 0.7924], ["N", 0.8969, 0.1829, 0.307], ["N", 0.3838, 0.4502, 0.0689], ["N", 0.6651, 0.5031, 0.2674], ["Si", 0.3839, 0.5952, 0.1007], ["N", 0.9871, 0.7752, 0.3798], ["N", 0.1585, 0.3932, 0.5647], ["Si", 0.8573, 0.2238, 0.4427], ["N", 0.3986, 0.1734, 0.4427], ["Al", 0.267, 0.339, 0.6565], ["Al", 0.0648, 0.4882, 0.6564], ["N", 0.9148, 0.6088, 0.7809], ["N", 0.06, 0.4123, 0.3857], ["Al", 0.4225, 0.2934, 0.3413], ["Al", 0.3709, 0.1, 0.1201], ["Al", 0.5517, 0.1182, 0.4498], ["N", 0.2618, 0.6194, 0.0209], ["N", 0.0342, 0.2283, 0.9388], ["Si", 0.2617, 0.1283, 0.4622], ["Al", 0.6222, 0.6241, 0.9481], ["Al", 0.5256, 0.7248, 0.2098], ["Si", 0.222, 0.0042, 1.0], ["Al", 0.0614, 0.1596, 0.2893], ["N", 0.5799, 0.5007, 0.8398], ["Al", 0.8269, 0.9884, 0.4764], ["N", 0.5808, 0.2484, 0.3442], ["Al", 0.2742, 0.8109, 0.1599], ["Al", 0.6393, 0.49, 0.1156], ["Al", 0.8254, 0.0838, 0.1996], ["N", 0.6832, 0.9229, 0.0012], ["Al", 0.0749, 0.941, 0.4173], ["Al", 0.9146, 0.4673, 0.4256], ["Al", 0.2073, 0.4776, 0.4343], ["N", 0.5524, 0.9641, 0.4317], ["Si", 0.3682, 0.9791, 0.7939], ["Al", 0.7375, 0.2668, 0.9835], ["N", 0.5176, 0.0804, 0.0673], ["Si", 0.0478, 0.4292, 0.241], ["N", 0.7169, 0.5659, 0.6704], ["Al", 0.4324, 0.7637, 0.6585], ["Al", 0.3628, 0.6416, 0.3735], ["Al", 0.5174, 0.8186, 0.4667], ["Al", 0.4207, 0.1895, 0.6226], ["N", 0.1096, 0.5506, 0.2127], ["N", 0.2533, 0.9356, 0.873], ["Si", 0.2787, 0.484, 0.9662], ["N", 0.814, 0.3751, 0.8925], ["N", 0.7632, 0.1259, 0.494], ["N", 0.3337, 0.4853, 0.8337], ["Al", 0.7361, 0.4393, 0.5667], ["N", 0.6063, 0.4742, 0.4802], ["Si", 0.0978, 0.3279, 0.863], ["N", 0.7362, 0.333, 0.677], ["Al", 0.6203, 0.8783, 0.8682], ["Al", 0.9759, 0.1042, 0.6306], ["N", 0.1953, 0.5837, 0.6674], ["N", 0.8505, 0.1421, 0.7212], ["N", 0.3625, 0.7707, 0.504], ["N", 0.2962, 0.9563, 0.1171], ["N", 0.3795, 0.9305, 0.655], ["Si", 0.0905, 0.298, 0.4775], ["N", 0.2071, 0.2744, 0.7867], ["Si", 0.8564, 0.6613, 0.0472], ["N", 0.8001, 0.3591, 0.4401], ["Al", 0.2024, 0.8161, 0.7765], ["Al", 0.6445, 0.9329, 0.3162], ["N", 0.5721, 0.8651, 0.1973], ["N", 0.6873, 0.1549, 0.8818], ["N", 0.17, 0.3933, 0.9738], ["Si", 0.3189, 0.5948, 0.7431], ["N", 0.5305, 0.6217, 0.0814], ["Al", 0.0978, 0.6818, 0.3018], ["N", 0.9876, 0.6045, 0.9909], ["N", 0.0626, 0.0068, 0.279], ["N", 0.4262, 0.3487, 0.6563], ["Si", 0.8557, 0.7478, 0.448], ["N", 0.9312, 0.521, 0.5706], ["N", 0.0863, 0.064, 0.7348], ["N", 0.043, 0.8278, 0.7956], ["N", 0.5636, 0.1251, 0.616], ["N", 0.0653, 0.2891, 0.1846], ["N", 0.841, 0.1937, 0.0835], ["N", 0.4547, 0.2769, 0.9234], ["N", 0.2024, 0.6328, 0.4121], ["Si", 0.7794, 0.0598, 0.8185], ["N", 0.6252, 0.7234, 0.8206], ["Al", 0.6624, 0.3733, 0.3647], ["N", 0.857, 0.7784, 0.9621], ["Al", 0.9644, 0.7189, 0.8711], ["N", 0.3664, 0.6922, 0.2169], ["Al", 0.5559, 0.9728, 0.6633], ["Al", 0.1402, 0.2613, 0.0529], ["Si", 0.6065, 0.9735, 0.1115], ["N", 0.2265, 0.9869, 0.4578], ["N", 0.3679, 0.4591, 0.4128], ["N", 0.077, 0.9988, 0.0109], ["N", 0.4179, 0.2438, 0.1832], ["Al", 0.7106, 0.1825, 0.6363], ["N", 0.1659, 0.2092, 0.3913], ["N", 0.7847, 0.8693, 0.3827], ["N", 0.7457, 0.569, 0.0272], ["N", 0.6757, 0.0577, 0.2179], ["N", 0.8582, 0.696, 0.1849], ["Si", 0.2836, 0.8945, 0.5493], ["N", 0.9752, 0.2305, 0.533], ["Al", 0.8746, 0.2965, 0.7628], ["N", 0.6147, 0.3309, 0.0867], ["Al", 0.2144, 0.6886, 0.5546], ["N", 0.1643, 0.8262, 0.607], ["Al", 0.5804, 0.1913, 0.1938], ["N", 0.8995, 0.4399, 0.2354], ["Al", 0.5419, 0.1185, 0.9145], ["Al", 0.7165, 0.803, 0.6835], ["Al", 0.8819, 0.8284, 0.2552], ["N", 0.7902, 0.6204, 0.4053], ["N", 0.0073, 0.3978, 0.7766], ["N", 0.2544, 0.1826, 0.5969], ["Al", 0.0558, 0.9268, 0.149], ["Si", 0.6417, 0.5856, 0.3897], ["N", 0.8579, 0.7557, 0.6004], ["Al", 0.9265, 0.4933, 0.8863], ["Si", 0.5871, 0.6062, 0.7333], ["Si", 0.205, 0.1393, 0.7234], ["N", 0.8829, 0.0069, 0.909], ["Al", 0.1148, 0.6316, 0.0829], ["Al", 0.0098, 0.8502, 0.6384], ["N", 0.5424, 0.6882, 0.3697], ["Si", 0.8258, 0.9074, 0.0078], ["Al", 0.9022, 0.2911, 0.188], ["Si", 0.4638, 0.3281, 0.0653], ["N", 0.122, 0.7776, 0.1681], ["N", 0.5786, 0.8129, 0.6128]]}, "structure_after_r2scan": {"lattice_angstrom": [[11.791, -0.017, 0.047], [-0.017, 11.65, -0.085], [0.047, -0.085, 12.02]], "sites_fractional": [["Si", 0.8587, 0.6134, 0.6549], ["Al", 0.4624, 0.4655, 0.5482], ["N", 0.3315, 0.7351, 0.7724], ["N", 0.2572, 0.1517, 0.0165], ["N", 0.4607, 0.5931, 0.6589], ["N", 0.8835, 0.9419, 0.1411], ["N", 0.5043, 0.9785, 0.8336], ["N", 0.3432, 0.1198, 0.7753], ["N", 0.9673, 0.9693, 0.5391], ["Al", 0.9524, 0.1214, 0.9975], ["Al", 0.3135, 0.2204, 0.8903], ["Al", 0.8147, 0.5674, 0.2515], ["N", 0.713, 0.9457, 0.7508], ["Al", 0.4595, 0.3972, 0.8112], ["Al", 0.0379, 0.9754, 0.8558], ["Al", 0.712, 0.4344, 0.7912], ["N", 0.8966, 0.1812, 0.3071], ["N", 0.3802, 0.4497, 0.07], ["N", 0.6668, 0.5039, 0.2682], ["Si", 0.3835, 0.595, 0.1049], ["N", 0.9895, 0.7755, 0.3796], ["N", 0.1592, 0.3896, 0.5623], ["Si", 0.857, 0.2237, 0.4418], ["N", 0.3994, 0.174, 0.4447], ["Al", 0.266, 0.3391, 0.6551], ["Al", 0.0661, 0.4849, 0.6544], ["N", 0.9085, 0.6101, 0.7823], ["N", 0.0618, 0.412, 0.3862], ["Al", 0.4225, 0.2936, 0.3432], ["Al", 0.3693, 0.1004, 0.1188], ["Al", 0.5528, 0.1175, 0.449], ["N", 0.2638, 0.6254, 0.0258], ["N", 0.0345, 0.2304, 0.9389], ["Si", 0.2624, 0.1263, 0.4623], ["Al", 0.6214, 0.6235, 0.9491], ["Al", 0.5256, 0.723, 0.2124], ["Si", 0.2204, 0.0042, 0.9984], ["Al", 0.062, 0.157, 0.2885], ["N", 0.5805, 0.4996, 0.8392], ["Al", 0.829, 0.989, 0.4729], ["N", 0.5808, 0.2479, 0.3435], ["Al", 0.2728, 0.8064, 0.1541], ["Al", 0.6392, 0.4928, 0.1178], ["Al", 0.8238, 0.0842, 0.1979], ["N", 0.6828, 0.9245, 0.9998], ["Al", 0.0745, 0.9365, 0.4152], ["Al", 0.9154, 0.4701, 0.4272], ["Al", 0.2089, 0.4748, 0.4351], ["N", 0.5506, 0.9634, 0.4235], ["Si", 0.3663, 0.9788, 0.7935], ["Al", 0.7379, 0.2696, 0.9847], ["N", 0.5164, 0.0799, 0.0672], ["Si", 0.0502, 0.4278, 0.2441], ["N", 0.7156, 0.567, 0.6684], ["Al", 0.432, 0.7646, 0.6573], ["Al", 0.364, 0.6426, 0.3764], ["Al", 0.5186, 0.8208, 0.4681], ["Al", 0.4198, 0.1884, 0.6206], ["N", 0.1124, 0.5493, 0.2118], ["N", 0.2497, 0.9367, 0.8714], ["Si", 0.2796, 0.4883, 0.9672], ["N", 0.8135, 0.3753, 0.8902], ["N", 0.7615, 0.1257, 0.4929], ["N", 0.3369, 0.49, 0.8383], ["Al", 0.7326, 0.438, 0.5666], ["N", 0.6063, 0.4754, 0.4797], ["Si", 0.0978, 0.3302, 0.8629], ["N", 0.7371, 0.333, 0.676], ["Al", 0.6199, 0.879, 0.8689], ["Al", 0.9764, 0.1039, 0.6294], ["N", 0.1998, 0.5781, 0.6673], ["N", 0.8494, 0.1402, 0.7198], ["N", 0.3636, 0.7679, 0.5055], ["N", 0.2948, 0.9544, 0.1117], ["N", 0.3766, 0.9304, 0.6557], ["Si", 0.0901, 0.2956, 0.4754], ["N", 0.2081, 0.2778, 0.7862], ["Si", 0.8565, 0.6607, 0.048], ["N", 0.8002, 0.3604, 0.4411], ["Al", 0.1995, 0.8167, 0.7727], ["Al", 0.645, 0.9322, 0.3119], ["N", 0.5748, 0.8625, 0.1937], ["N", 0.6873, 0.1566, 0.8839], ["N", 0.169, 0.3978, 0.9727], ["Si", 0.3217, 0.5946, 0.744], ["N", 0.5298, 0.6197, 0.0837], ["Al", 0.1011, 0.6809, 0.3022], ["N", 0.9879, 0.6029, 0.9887], ["N", 0.0606, 0.002, 0.2797], ["N", 0.4253, 0.3498, 0.6573], ["Si", 0.8581, 0.7493, 0.4477], ["N", 0.9359, 0.5241, 0.571], ["N", 0.0845, 0.0655, 0.7343], ["N", 0.0404, 0.8285, 0.7936], ["N", 0.5636, 0.1241, 0.615], ["N", 0.067, 0.2866, 0.1851], ["N", 0.8406, 0.1961, 0.0849], ["N", 0.4548, 0.2761, 0.9245], ["N", 0.2028, 0.6318, 0.4132], ["Si", 0.7792, 0.0612, 0.8198], ["N", 0.6235, 0.7233, 0.8225], ["Al", 0.6636, 0.3738, 0.3646], ["N", 0.8584, 0.7785, 0.9649], ["Al", 0.9637, 0.7195, 0.8718], ["N", 0.366, 0.6914, 0.2205], ["Al", 0.5572, 0.9746, 0.6709], ["Al", 0.1396, 0.2647, 0.0514], ["Si", 0.6061, 0.9729, 0.1106], ["N", 0.2267, 0.9822, 0.4572], ["N", 0.3697, 0.4584, 0.4141], ["N", 0.0752, 0.9993, 0.0109], ["N", 0.4174, 0.2449, 0.1848], ["Al", 0.7118, 0.1806, 0.6343], ["N", 0.1666, 0.2057, 0.3907], ["N", 0.7865, 0.8694, 0.3796], ["N", 0.7443, 0.5693, 0.0266], ["N", 0.674, 0.0589, 0.2157], ["N", 0.861, 0.6944, 0.1845], ["Si", 0.2826, 0.8926, 0.5505], ["N", 0.9743, 0.2287, 0.5308], ["Al", 0.8741, 0.2958, 0.7622], ["N", 0.6133, 0.3318, 0.0872], ["Al", 0.2151, 0.6848, 0.5558], ["N", 0.1631, 0.8234, 0.6088], ["Al", 0.5792, 0.1927, 0.1937], ["N", 0.9021, 0.4394, 0.2405], ["Al", 0.5418, 0.1193, 0.9179], ["Al", 0.7156, 0.803, 0.6826], ["Al", 0.8856, 0.8292, 0.2547], ["N", 0.7929, 0.6205, 0.4061], ["N", 0.0076, 0.3971, 0.7751], ["N", 0.2537, 0.1795, 0.5967], ["Al", 0.0555, 0.9269, 0.147], ["Si", 0.6429, 0.5867, 0.3902], ["N", 0.8574, 0.7576, 0.5998], ["Al", 0.9256, 0.4935, 0.8843], ["Si", 0.5869, 0.6055, 0.7358], ["Si", 0.205, 0.1398, 0.7224], ["N", 0.8827, 0.009, 0.909], ["Al", 0.1123, 0.63, 0.0838], ["Al", 0.0079, 0.8499, 0.6382], ["N", 0.5429, 0.6897, 0.3704], ["Si", 0.8259, 0.9093, 0.0079], ["Al", 0.9033, 0.2903, 0.1908], ["Si", 0.4626, 0.3279, 0.0659], ["N", 0.1199, 0.7769, 0.168], ["N", 0.5784, 0.8173, 0.6129]]}, "run_times": ["r²SCAN and HSE06 on the channel's crystal in our DFT code (4 atoms): 11 s on 16 vCPUs (Intel Xeon).", "melt and quench of the insulator on the channel with PET-MAD, 10 runs (321 atoms): 716 to 3,220 s each on 16 vCPUs (AMD EPYC, Intel Xeon).", "r²SCAN relaxation of the stack in our DFT code, 10 runs (411 atoms): 316 to 1,146 s each on 16 vCPUs (Intel Xeon).", "melt, quench and vibrations of the glass with PET-MAD, on its energy's gradient, 6 runs (147 atoms): 5,078 to 6,105 s each on 4 vCPUs (AMD EPYC).", "r²SCAN relaxation of the glass in our DFT code, 6 runs (147 atoms): 90 to 313 s each on 16 vCPUs (AMD EPYC, Intel Xeon).", "levels of the glass in our DFT code, once with HSE06 and twice with dielectric-dependent PBE0, 6 runs (147 atoms): 158 to 411 s each on 16 vCPUs (AMD EPYC, Intel Xeon)."]}